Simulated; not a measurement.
{"formula": "ScHf5N3", "space_group": "C2/m", "property": "orbital make-up of the electronic states", "method": {"name": "r²SCAN, with Löwdin's projections of the states", "program": "our DFT code", "known_error": "In our tests on 61 crystals, our DFT code and VASP agreed within 0.05 eV on a centre and 1 point on a share nine times in ten, but another choice of orbitals often changes a share by 10 to 60% of itself, and typically moves a centre by 0.1 eV, or by 0.3 for an early metal's d and 0.7 for a metal's p."}, "notes": ["Our DFT code projects the states on free atoms' orbitals, made orthogonal by Löwdin's method, and our own script averages over energy, so counts and shares are approximate.", "A shell's centre is the mean energy of the middle 80% of its filled states, over all its element's atoms, and its marks are the means around their 10% and 90% points. Its count includes its share of the bonds, so a formally empty shell has one too.", "What a shell has below the lowest energy that is counted, as in the 2s bands of N, O and F, is left out, so its count can be short.", "Energies are from the Fermi level, and states are counted down to −12 eV. A shell may have gaps between its marks, so its centre is a mean and needn't be a level. Weight in a distant band can pull a mark far out, and the centre too.", "Densities of states are of both spins, and are converged to about 5%, except beside narrow peaks and in dips. Those at the Fermi level are averaged over about 0.1 eV, so beside a steep edge they take in its tail.", "The rest of the states lies in shells that aren't named, such as most elements' outer s, or in no orbital, as between the atoms. Most metals' empty p shells aren't projected on, so their neighbours' counts and shares take in part of that weight.", "The d shell of Sc is wide enough to take in part of the neighbours' states, so its weight in the filled states and at the Fermi level can be too high.", "These states are calculated without spin–orbit coupling, which would split Hf 5d."], "values": {"filled_shells": {"Sc 3d": {"electrons_per_atom": 1.8, "centre_eV": -1.99, "lower_mark_eV": -5.5, "upper_mark_eV": -0.4}, "Hf 5d": {"electrons_per_atom": 2.8, "centre_eV": -2.3, "lower_mark_eV": -5.9, "upper_mark_eV": -0.5}, "N 2p": {"electrons_per_atom": 4.1, "centre_eV": -5.09, "lower_mark_eV": -6.5, "upper_mark_eV": -3.6}}, "states_at_the_fermi_level_per_eV_per_atom": 0.37, "mean_states_per_eV_per_atom_in_ranges_from_the_fermi_level": {"−1.5 to 0 eV": 0.65, "−0.3 to 0 eV": 0.37, "0 to 0.3 eV": 0.43, "0 to 1.5 eV": 0.42}, "shares_at_the_fermi_level_percent": {"Hf 5d": 71, "Sc 3d": 15, "N 2p": 7, "the rest": 7}, "states_at_the_fermi_level_per_eV_per_atom_of_its_element": {"Sc 3d": 0.49, "Hf 5d": 0.47, "N 2p": 0.075}}, "structure": {"cell": {"a": 9.977, "b": 7.504, "c": 8.219, "beta": 115.92}, "sites": [["Sc", "4i", 0.1009, 0, 0.3038], ["Hf", "4g", 0, 0.2947, 0], ["Hf", "4i", 0.2381, 0, 0.0332], ["Hf", "4i", 0.4328, 0, 0.6371], ["Hf", "8j", 0.1644, 0.2042, 0.6638], ["N", "2a", 0, 0, 0], ["N", "2c", 0, 0, 0.5], ["N", "4i", 0.3328, 0, 0.8314], ["N", "4i", 0.3334, 0, 0.3338]], "relaxed_in": "r²SCAN", "starting_structure": "a calculated one from the Alexandria database"}, "ground_state": {"method": "r²SCAN", "program": "our DFT code", "energy_above_hull_meV_per_atom": 75, "magnetic_order": "none"}, "notes_on_the_results": {"notes": ["Within 1.5 eV of the Fermi level the density of states, per eV and atom and averaged over about 0.1 eV, is highest (1.09) at −1.15 eV. It stays above half of that from −1.38 to −0.33 eV. Within 1.5 eV of the Fermi level it is lowest (0.32) at +0.55 eV."]}, "run_times": {"this_property": ["Our DFT code, r²SCAN single point with density of states (18 atoms, 180 k-points, 1,296-point k-mesh for the density of states): 1.8 min on 16 vCPUs (AMD EPYC)."]}}